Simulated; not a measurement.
{"formula": "IrPtGe", "space_group": "F-43m", "property": "optical response and colour of a metal", "method": {"name": "r²SCAN", "program": "dft", "known_error": "In our tests on 21 metals, its reflectance near 633 nm missed the measured one by 4 percentage points in the median, but by 19 to 28 in copper, TiN and AuAl₂, and in an earlier test by 38 in VN."}, "notes": ["The spectrum is that of independent particles, without local fields or spin–orbit coupling. The free electrons' damping isn't calculated, but taken as 0.1 eV. The transitions between bands are smeared by 0.1 eV, and their lifetimes, which would smooth peaks and dips, are left out.", "A reflectance is a flat surface's at normal incidence, and the colour is that of its mirror reflection in daylight. They and ε are means over polarisations. The film is free-standing and has that mean ε, and the sunlight is AM1.5G. The sphere is far smaller than the wavelength, and a value for a range is a mean over photon energy.", "The lowest plasmon is taken as the first energy at which ε₁ rises through zero with an ε₂ under 2, or under 5 if that zero is sharp. The strongest peak of energy loss can lie far higher. Over 8 eV ε₁ often grazes zero, so the plasmon can be many eV wide, and another zero could have counted. Its energy hasn't been tested against measurement."], "values": {"unscreened_plasma_energy_of_free_electrons_eV": 7.28, "lowest_plasmon_eV": 22.15, "interband_onset_eV": null, "reflectance_percent": {"450 nm": 54, "550 nm": 59, "633 nm": 59, "650 nm": 59}, "permittivity_at_633_nm": {"ε1": -5.0, "ε2": 20}, "interband_ε2": {"0.5 eV": 19, "0.75 eV": 15, "1 eV": 17, "1.25 eV": 17, "1.5 eV": 17, "2 eV": 19, "3 eV": 7.7, "5 eV": 8.9}, "plasmonic_quality_−ε1/ε2_at_633_nm": 0.25, "colour_CIELAB": {"L*": 82, "a*": -4, "b*": 5, "C*": 6}, "sunlight_absorbed_by_an_opaque_piece_percent": 35, "daylight_through_a_10_nm_film_percent": 24, "absorption_of_a_small_sphere_in_water_um2_per_um3": {"400 to 700 nm": 21, "700 to 1350 nm": 5.8}, "mean_interband_ε2_from_800_to_2500_nm": 17}, "structure": {"cell": {"a": 5.768}, "sites": [["Ir", "4a", 0, 0, 0], ["Pt", "4b", 0.5, 0.5, 0.5], ["Ge", "4c", 0.25, 0.25, 0.25]], "relaxed_in": "r²SCAN", "starting_structure": "a calculated one from the Open Quantum Materials Database"}, "ground_state": {"method": "r²SCAN", "program": "dft", "energy_above_hull_meV_per_atom": 50, "magnetic_order": "none"}, "notes_on_the_results": {"notes": ["The mean ε₁ first rises through zero at 3.36 eV, but with an ε₂ of 7.9 that is too damped to count as a plasmon. The lowest zero that is sharp, or has little loss, is the plasmon at 22.15 eV.", "Up to 8 eV, the mean ε₂ of the transitions between bands has local peaks of 20 at 1.9 eV and 11 at 4.4 eV. It is already over 1 at 0.3 eV, the lowest energy that is looked at, so no onset is given. A clear window, in which it stays under 1 just above the plasmon, is looked for only where the plasmon lies under 5 eV.", "Between 0.5 and 5 eV, a small sphere of it in water absorbs with its most prominent peak at 2.96 eV, where its cross-section for each volume is 38 μm² per μm³ and ε is −1.9 + 7.9i. By 5 eV that cross-section has risen further, to 53. The sphere's plasmon needs ε₁ near −3.5 and a small ε₂."]}, "run_times": {"this_property": ["r²SCAN single point with independent-particle optics (3 atoms, 11×11×11 k-mesh, 51 bands, k·p interpolation between the k-points): 20 s on 4 vCPUs (AMD EPYC)."]}}